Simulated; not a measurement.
{"formula": "C11H12O5", "space_group": "Cc", "property": "band gap", "method": {"name": "HSE06, without phonons or spin–orbit coupling, but for the values that name the coupling", "program": "dft", "known_error": "In our tests on crystals of molecules or rare-gas atoms, HSE06's gap was 2 to 4.6 eV narrower than our G₀W₀'s and 3.8 narrower than one measured band gap, though 0.3 above one edge of absorption."}, "notes": ["HSE06's band edges were sought on its k-mesh, at points where the ground state's bands lie at or near their edges, and where its own levels pointed to a narrower gap. So a place that symmetry doesn't fix is usually taken from those bands, and is only rough.", "Coordinates of k are in the reciprocal axes of the conventional cell."], "structure": {"cell": {"a": 6.028, "b": 12.18, "c": 13.332, "beta": 92.59}, "sites": [["C", "4a", 0, 0.0033, 0], ["C", "4a", 0.0095, 0.1314, 0.3605], ["C", "4a", 0.0481, 0.2772, 0.624], ["C", "4a", 0.1295, 0.4305, 0.2356], ["C", "4a", 0.1464, 0.1519, 0.9211], ["C", "4a", 0.2501, 0.1346, 0.3719], ["C", "4a", 0.2546, 0.0057, 0.5162], ["C", "4a", 0.3233, 0.0322, 0.6249], ["C", "4a", 0.3358, 0.1159, 0.993], ["C", "4a", 0.3548, 0.1874, 0.0844], ["C", "4a", 0.3616, 0.081, 0.4452], ["H", "4a", 0.041, 0.4136, 0.9527], ["H", "4a", 0.0587, 0.2261, 0.6903], ["H", "4a", 0.0558, 0.3586, 0.2696], ["H", "4a", 0.0976, 0.5045, 0.2784], ["H", "4a", 0.1294, 0.2404, 0.9162], ["H", "4a", 0.1629, 0.1174, 0.8459], ["H", "4a", 0.2041, 0.2995, 0.5916], ["H", "4a", 0.1995, 0.2085, 0.1186], ["H", "4a", 0.3071, 0.4202, 0.2281], ["H", "4a", 0.3333, 0.1838, 0.3174], ["H", "4a", 0.4125, 0.489, 0.0683], ["H", "4a", 0.4957, 0.1123, 0.9576], ["O", "4a", 0.0382, 0.4434, 0.1339], ["O", "4a", 0.2011, 0.0263, 0.6941], ["O", "4a", 0.4012, 0.3185, 0.7966], ["O", "4a", 0.3985, 0.4267, 0.9286], ["O", "4a", 0.4519, 0.3906, 0.4663]], "relaxed_in": "r²SCAN+rVV10", "starting_structure": "a measured one from the Crystallography Open Database"}, "values": {"band_gap_eV": 4.83, "gap_type": "indirect", "valence_top_at": "near k = (0.56, 0, −0.14)", "conduction_bottom_at": "Γ", "least_direct_gap_eV": 4.91, "least_direct_gap_at": "Γ", "band_gap_with_spin_orbit_eV": 4.83}, "ground_state": {"method": "r²SCAN+rVV10", "program": "dft", "energy_above_hull_meV_per_atom": 268, "band_gap_eV": 3.85, "magnetic_order": "none"}, "notes_on_the_results": {"notes": ["Spin–orbit coupling doesn't change the gap in r²SCAN on this structure, and so is taken not to change HSE06's.", "The remaining notes are on the crystal's structure and ground state.", "Its volume ends 6% smaller than in the measured structure from which it began. The calculation leaves out thermal and zero-point expansion."]}, "run_times": {"this_property": ["HSE06 single point with band energies (56 atoms, 12 k-points, bands at 5 k-points): 56 s on 16 vCPUs (Intel Xeon).", "r²SCAN single point, 2 runs (56 atoms): 19 s (24 k-points) and 19 s (80 k-points) on 16 vCPUs (Intel Xeon).", "r²SCAN single point with band energies, 2 runs (56 atoms, 24 k-points): 23 s (bands at 15 k-points) and 2.0 min (bands at 81 k-points) on 16 vCPUs (Intel Xeon).", "r²SCAN+SOC single point with band energies (56 atoms, 24 k-points, with a search for the band edges over many further k-points): 1.9 min on 16 vCPUs (Intel Xeon).", "Together these used 94 vCPU-minutes.", "Of these, the runs added for a study of the band edges with spin–orbit coupling (methods run: r²SCAN, r²SCAN+SOC) used 79 vCPU-minutes.", "A calculation may also rest on runs that weren't added for it."]}}